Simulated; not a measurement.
{"formula": "Tm4Zn5Ge6", "space_group": "Cmc2_1", "property": "orbital make-up of the electronic states", "method": {"name": "r²SCAN, with Löwdin's projections of the states", "program": "our DFT code", "known_error": "In our tests on 61 crystals, our DFT code and VASP agreed within 0.05 eV on a centre and 1 point on a share nine times in ten, but another choice of orbitals often changes a share by 10 to 60% of itself, and typically moves a centre by 0.1 eV, or by 0.3 for an early metal's d and 0.7 for a metal's p."}, "notes": ["Our DFT code projects the states on free atoms' orbitals, made orthogonal by Löwdin's method, and our own script averages over energy, so counts and shares are approximate.", "A shell's centre is the mean energy of the middle 80% of its filled states, over all its element's atoms, and its marks are the means around their 10% and 90% points. Its count includes its share of the bonds, so a formally empty shell has one too.", "In our tests against measurement (in arXiv:1505.05245 and arXiv:2007.11150), r²SCAN put the d states of Zn and Cd 1.6 to 3.2 eV too high.", "Energies are from the Fermi level, and states are counted down to −17 eV. A shell may have gaps between its marks, so its centre is a mean and needn't be a level. Weight in a distant band can pull a mark far out, and the centre too.", "Densities of states are of both spins, and are converged to about 5%, except beside narrow peaks and in dips. Those at the Fermi level are averaged over about 0.1 eV, so beside a steep edge they take in its tail.", "The rest of the states lies in shells that aren't named, such as most elements' outer s, or in no orbital, as between the atoms. Most metals' empty p shells aren't projected on, so their neighbours' counts and shares take in part of that weight.", "The d shell of Tm is wide enough to take in part of the neighbours' states, so its weight in the filled states and at the Fermi level can be too high.", "The remaining notes are on the crystal's structure and ground state.", "Tm is calculated as trivalent, with its 4f electrons held in the core, so their moment and levels are left out. Its PAW file is pslibrary's, regenerated with an added f projector that was set by agreement with VASP."], "caution": "The crystal's structure or ground state is in some doubt; see the notes after the results.", "values": {"filled_shells": {"Tm 5d": {"electrons_per_atom": 2.3, "centre_eV": -3.32, "lower_mark_eV": -8.9, "upper_mark_eV": -1.0}, "Zn 3d": {"electrons_per_atom": 9.9, "centre_eV": -8.12, "lower_mark_eV": -8.5, "upper_mark_eV": -7.7}, "Ge 4s": {"electrons_per_atom": 1.5, "centre_eV": -9.31, "lower_mark_eV": -11.1, "upper_mark_eV": -4.7}, "Ge 4p": {"electrons_per_atom": 3.5, "centre_eV": -3.23, "lower_mark_eV": -6.7, "upper_mark_eV": -1.3}}, "states_at_the_fermi_level_per_eV_per_atom": 0.072, "mean_states_per_eV_per_atom_in_ranges_from_the_fermi_level": {"−1.5 to 0 eV": 0.23, "−0.3 to 0 eV": 0.064, "0 to 0.3 eV": 0.14, "0 to 1.5 eV": 0.36}, "shares_at_the_fermi_level_percent": {"Ge 4p": 44, "Tm 5d": 38, "Ge 4s": 4, "Zn 3d": 2, "the rest": 13}, "states_at_the_fermi_level_per_eV_per_atom_of_its_element": {"Tm 5d": 0.1, "Zn 3d": 0.004, "Ge 4s": 0.007, "Ge 4p": 0.08}}, "structure": {"cell": {"a": 4.17, "b": 18.304, "c": 15.098}, "sites": [["Tm", "4a", 0, 0.0167, 0], ["Tm", "4a", 0, 0.0322, 0.2628], ["Tm", "4a", 0, 0.1683, 0.8035], ["Tm", "4a", 0, 0.1755, 0.4446], ["Zn", "4a", 0, 0.1509, 0.1266], ["Zn", "4a", 0, 0.3002, 0.1246], ["Zn", "4a", 0, 0.3454, 0.772], ["Zn", "4a", 0, 0.3502, 0.4809], ["Zn", "4a", 0, 0.4343, 0.1848], ["Ge", "4a", 0, 0.1135, 0.6174], ["Ge", "4a", 0, 0.2229, 0.9861], ["Ge", "4a", 0, 0.2275, 0.2652], ["Ge", "4a", 0, 0.431, 0.9054], ["Ge", "4a", 0, 0.4339, 0.6286], ["Ge", "4a", 0, 0.4397, 0.3539]], "relaxed_in": "r²SCAN", "starting_structure": "a measured one from the Crystallography Open Database"}, "ground_state": {"method": "r²SCAN", "program": "our DFT code", "energy_above_hull_meV_per_atom": 0, "magnetic_order_without_4f_moments": "none"}, "notes_on_the_results": {"notes": ["Within 1.5 eV of the Fermi level the density of states, per eV and atom and averaged over about 0.1 eV, is highest (0.48) at +0.90 eV. Within 1.5 eV of the Fermi level it is lowest (0.058) at −0.05 eV.", "The remaining notes are on the crystal's structure and ground state.", "The ground state's bands, in r²SCAN, touch or overlap only slightly, and that functional can close a real gap."]}, "run_times": {"this_property": ["Our DFT code, r²SCAN single point with density of states (30 atoms, 243 k-points, 1,280-point k-mesh for the density of states): 21 min on 16 vCPUs (Intel Xeon)."]}}